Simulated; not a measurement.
{"material": "amorphous Ge₂₃In₁₇Se₆₀", "nominal_atomic_percent": {"Ge": 23.0, "In": 17.0, "Se": 60.0}, "how_its_cells_were_made": "A learned potential (a NEP) cooled 6 melts of about 100 atoms (starting temperature 1200 K) at 0.7 to 6.3 K/ps, under 0.3 GPa, and another, PET-MAD, annealed them. VASP, in r²SCAN+rVV10 without spin, then relaxed each glass's atoms and volume at 0 K. The melts were cooled under a load, which was chosen to bring six trial glasses near their measured densities. So fast a quench leaves more disorder than a real glass has, and the composition may really crystallise or unmix.", "cell": "Number 4 of 6. One cell's values scatter about the glass's.", "atoms_in_the_cell": {"Ge": 24, "In": 18, "Se": 62}, "structure": {"method": "A learned potential's quench, last relaxed in r²SCAN+rVV10 by our DFT code.", "cubic_cell_side_angstrom": 14.277, "positions_angstrom": {"Ge": [[2.47, 13.51, 6.29], [4.96, 0.33, 1.07], [8.26, 0.61, 1.54], [0.63, 6.25, 2.51], [0.81, 7.98, 11.3], [10.12, 8.51, 6.05], [10.84, 5.87, 12.83], [3.72, 1.37, 6.2], [12.36, 10.44, 9.85], [13.8, 12.78, 5.46], [2.37, 2.54, 13.16], [7.07, 2.29, 9.37], [7.08, 13.0, 3.86], [10.23, 0.13, 8.72], [7.48, 9.28, 11.62], [12.97, 3.99, 3.74], [7.24, 7.51, 9.12], [6.12, 10.56, 0.85], [7.11, 7.13, 13.5], [4.39, 6.89, 0.92], [7.28, 5.89, 5.71], [12.26, 9.37, 12.95], [13.49, 11.94, 1.59], [11.18, 12.7, 11.4]], "In": [[9.86, 11.92, 0.84], [14.16, 4.25, 11.44], [13.91, 8.25, 5.78], [2.84, 8.31, 4.29], [3.67, 0.93, 10.21], [3.56, 5.71, 12.08], [12.18, 1.03, 1.52], [5.32, 4.12, 8.37], [1.58, 13.38, 13.45], [10.58, 3.09, 10.58], [2.04, 10.14, 7.81], [7.5, 13.98, 11.79], [5.64, 2.91, 4.13], [6.18, 9.68, 5.84], [3.51, 10.98, 11.86], [11.83, 6.29, 8.98], [9.94, 3.91, 3.2], [9.79, 11.64, 6.33]], "Se": [[5.98, 11.17, 11.09], [2.56, 11.18, 14.27], [9.07, 12.67, 9.85], [9.82, 13.74, 13.25], [5.69, 5.81, 10.34], [14.12, 2.4, 2.41], [9.19, 6.2, 0.2], [4.45, 2.58, 12.07], [7.5, 4.77, 3.56], [2.74, 9.13, 10.15], [3.8, 11.98, 7.53], [11.69, 6.72, 6.25], [6.07, 0.07, 9.46], [3.03, 2.61, 8.24], [8.63, 0.47, 3.97], [3.23, 7.99, 13.48], [1.68, 4.63, 13.87], [9.8, 5.89, 10.66], [0.42, 8.71, 3.28], [8.11, 7.99, 4.76], [6.26, 2.27, 1.49], [13.95, 10.6, 11.91], [5.51, 5.15, 14.02], [8.23, 10.07, 13.84], [8.1, 2.4, 11.61], [11.49, 13.06, 2.73], [10.52, 9.52, 11.4], [1.72, 12.64, 4.24], [2.59, 1.02, 0.83], [11.81, 10.06, 0.91], [5.63, 13.25, 13.54], [13.54, 8.19, 9.28], [6.43, 7.99, 1.5], [0.46, 14.11, 7.34], [5.39, 8.49, 7.9], [0.72, 1.77, 11.67], [1.68, 5.69, 10.21], [8.43, 5.5, 7.66], [5.03, 5.3, 6.0], [11.92, 0.67, 10.3], [4.65, 9.98, 3.82], [7.17, 12.14, 6.12], [9.91, 2.38, 1.05], [13.88, 10.65, 6.96], [13.27, 13.6, 13.94], [11.23, 13.68, 6.73], [9.58, 9.61, 8.03], [2.08, 7.7, 6.7], [11.37, 2.9, 5.1], [6.09, 1.41, 6.19], [2.23, 13.14, 10.88], [7.93, 11.16, 2.59], [11.93, 3.74, 12.92], [0.42, 5.2, 4.81], [3.28, 6.05, 2.86], [3.08, 2.62, 4.31], [11.76, 5.6, 2.46], [10.96, 10.12, 4.56], [4.8, 13.36, 3.14], [12.9, 7.05, 13.11], [12.73, 3.88, 9.09], [9.16, 2.2, 8.11]]}}, "density": {"method": "The volume that VASP's r²SCAN+rVV10 gave after the learned potential's quench.", "known_error": "It was about 4% under the measured density in 32 chalcogenide glasses and films.", "g_per_cm3": 4.97}, "thermal_conductivity": {"method": "Calculated by the harmonic theory of Allen and Feldman, in r²SCAN+rVV10 without spin, by our plane-wave PAW DFT code. That relaxed the cell's atoms again at its volume, to 0.003 eV/Å, and found its force constants by perturbation theory, at 300 eV and Γ. They were interpolated to 4×4×4 wavevectors, with the long-ranged forces of the Born charges. A mode's diffusivity sums its couplings to the others by the heat flux, and we gave that sum's delta function a Gaussian's standard deviation of 0.41 meV, which is four spacings of the lower half of the modes. The modes have Bose–Einstein statistics, and the structure is frozen at every temperature. Anharmonicity, the long free paths of sound waves, any electrons' heat and a film's interfaces are left out.", "known_error": "It usually reads low, and it failed its check on changes. For about 35 chalcogenide glasses and films at room temperature, it gave a median of about 0.75 of the measured value, and 0.6 to 1.15 for eight in ten. Most bulk selenides read about 0.7, as did Ge₂Sb₂Te₅, the best-measured film, while one laboratory's films and two Te-rich glasses mostly read high. It followed the changes among bulk Ge–Ga–Se glasses, but among like tellurides it did worse than assuming none. Other temperatures are unchecked, and many such glasses soften or crystallise below 600 K.", "at_300_k_w_per_m_k": 0.181, "along_x_y_and_z_at_300_k_w_per_m_k": [0.191, 0.208, 0.143], "by_temperature_w_per_m_k": {"100 K": 0.159, "150 K": 0.171, "200 K": 0.176, "250 K": 0.179, "300 K": 0.181, "400 K": 0.182, "500 K": 0.183, "600 K": 0.183}}, "dielectric_response": {"method": "Perturbation theory in r²SCAN+rVV10 by our DFT code, on one shifted k-point, with the ions' part from the harmonic modes at Γ. One soft mode can dominate that part in a cell.", "known_error": "These weren't checked against measurements, and defect levels in a quenched cell's gap can inflate them. In 99 chalcogenide cells the electronic constant was a median 6% above that of a method in VASP, and the static one 9%.", "electronic_dielectric_constant": 8.26, "static_dielectric_constant": 15.4, "mean_born_charges_e": {"Ge": 2.34, "In": 3.04, "Se": -1.79}}, "notes_on_the_results": {"remarks": ["3 of the 6 melts showed Bragg peaks at first, and ended amorphous only when cooled again, faster."]}, "run_times": ["r²SCAN+rVV10 relaxation, perturbation theory with a field and Allen–Feldman sums in our DFT code (104 atoms): 1,205 s on 16 vCPUs (AMD EPYC)."]}